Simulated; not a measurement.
{"formula": "Ti2CrGa", "space_group": "P4/mmm", "property": "electric field gradients and quadrupole couplings", "method": {"name": "r²SCAN", "program": "dft", "known_error": "In our tests on 74 crystals, none a known magnet or with a U, 83 quadrupole couplings lay typically 10% from the measured ones, but small ones can be far off, and in four salts with nearly degenerate d orbitals Fe's Mössbauer splittings were mostly 1.6 to 3 times too large."}, "notes": ["The gradients are for atoms at rest. Vzz is the tensor's principal value of largest size. A coupling is the size of eQVzz/h, for the isotope's tabulated quadrupole moment Q (Stone, IAEA, INDC(NDS)-0833, 2021).", "The gradients are those of the magnetic state, whose order, uneven filling of the orbitals or slight distortion can give a site a gradient or an asymmetry that the structure's symmetry forbids. Where it makes a site's atoms differ, the largest is given. An NQR line leaves out the hyperfine field of that order, which would split it.", "The remaining notes are on the crystal's structure and ground state.", "r²SCAN puts the magnetic metals Cr, Fe and Co too low in energy beside many of their compounds, so one that has been made can seem unstable, most of all where that element is among its competing phases.", "r²SCAN can give a metal moments that are too large, or that the real one lacks, and can choose the wrong order."], "caution": "Some of these results are doubtful; see the notes after them.", "structure": {"cell": {"a": 3.145, "c": 5.992}, "sites": [["Ti", "2g", 0, 0, 0.2323], ["Cr", "1c", 0.5, 0.5, 0], ["Ga", "1d", 0.5, 0.5, 0.5]], "relaxed_in": "r²SCAN", "starting_structure": "a calculated one from the Alexandria database"}, "values": {"sites": {"Ti": {"Vzz_1e21_V_per_m2": -0.54, "asymmetry": 0.0, "isotope": "49Ti", "quadrupole_coupling_size_MHz": 3.25, "highest_NQR_line_MHz": 0.696}, "Cr": {"Vzz_1e21_V_per_m2": 4.73, "asymmetry": 0.0, "isotope": "53Cr", "quadrupole_coupling_size_MHz": 17.1, "highest_NQR_line_MHz": 8.57}, "Ga": {"Vzz_1e21_V_per_m2": -3.56, "asymmetry": 0.0, "Vzz_axis": "along c (towards a neighbouring Cr)", "isotope": "69Ga", "quadrupole_coupling_size_MHz": 14.7, "highest_NQR_line_MHz": 7.36}}}, "ground_state": {"method": "r²SCAN", "program": "dft", "energy_above_hull_meV_per_atom": 66, "magnetic_order": "antiferromagnetic"}, "notes_on_the_results": {"notes": ["By Löwdin's projections, Ga's p orbital along the axis of Vzz holds 0.98 electrons, and the two across it 0.86 each on average. These counts move charge from anions to cations, so they compare only between sites with like neighbours, and to about 0.03 electron. In our tests an imbalance of under 0.2 electron followed the gradient poorly.", "At Ti and Cr, a coarser mesh of k-points may change the gradient by up to a quarter, or by 0.04 × 10²¹ V/m² where it is small."]}, "run_times": {"this_property": ["r²SCAN single point with electric field gradients, 2 runs (8 atoms, spin-polarised): 15 s (1,568 k-points) and 43 s (3,240 k-points) on 16 vCPUs (AMD EPYC).", "r²SCAN single point (8 atoms, 726 k-points, spin-polarised): 48 s on 4 vCPUs (AMD EPYC).", "Together these used 19 vCPU-minutes."]}}